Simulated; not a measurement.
{"material": "amorphous SiO₂/largely crystalline HfO₂ with an oxide layer of 75% Sn and 25% Mg", "family": "dipole layers between amorphous silica and largely crystalline hafnia", "design": {"dopant": "Sn", "codopant": "Mg", "share": 25}, "added_cations_1e14_per_cm2": {"Mg": 1.81, "Sn": 5.44}, "method": "Learned potentials made this structure. NEP89 quenched the two films, and PET-MAD relaxed them, and then, with every mass set to 25 u, melted the middle of the stack at 5000 K, held it at 3200 K for 4.5 ps, cooled it to 1400 K in 9 ps and then to 100 K, and relaxed it. r²SCAN at 500 eV (PAW, Γ point, dipole correction) then relaxed it for up to 12 steps, towards 0.12 eV/Å. Atoms tagged 0 stayed where the potentials put them, and those tagged 2 moved as one body. The undoped stacks' and crystalline oxides' values were calculated beforehand in the DFT code, with the same PAW files. A threshold shift is the vacuum step of a blank, which is the same stack with a layer of HfO₂, less this stack's.", "check_against_measurements": "This method missed its check: for six elements, differences between mean shifts were 0.32 V off, where 0.25 was allowed and predicting no change gives 0.44. That supports a large change's direction, and not its size. The other quantities are unchecked. No measured shift was compared for Sn.", "limits": "There is no silicon channel, gate metal or fixed charge, and the layer was put at the interface by hand. The potentials have no explicit long-range electrostatics. PET-MAD's energies favour large dipoles more than r²SCAN's do, so it probably exaggerates differences between layers. The slab's free faces can set its gap. The melt's height is fixed by an assumed volume for each oxide, which the added thickness mostly repeats.", "note": "This is one small glass. Its step scatters from glass to glass by 0.6 to 1.2 V, depending on the layer, so only the mean of many is a prediction. A state's shares are as the DFT code divides it among the atoms, and another division would give other shares.", "zero_of_the_shifts": "The blank only adds HfO₂ to HfO₂, which should shift nothing, yet its vacuum step lies 0.26 ± 0.05 V from that of the stack with no layer, for an unknown cause. So the zero of these shifts is unsure by about that much, and those from the blank were mostly more negative than the measured ones. This layer's mean shift is negative from the blank and positive from the stack with no layer, so the calculation doesn't show which way it moves a threshold.", "threshold_shift_of_all_cells_V": {"mean": -0.098, "standard_error": 0.077, "cells": 116, "mean_from_the_stack_with_no_layer": 0.179}, "r2SCAN": {"vacuum_step_hafnia_less_silica_eV": -1.829, "slab_gap_eV": 2.776, "highest_filled_state_shares": {"Si": 0.04, "O": 0.95, "Hf": 0.0, "Mg": 0.01, "Sn": 0.0}, "lowest_empty_state_shares": {"Si": 0.04, "O": 0.56, "Hf": 0.02, "Mg": 0.01, "Sn": 0.37}, "threshold_shift_V": 0.456, "largest_force_left_eV_per_angstrom": 0.08, "dopants": {"Mg": {"effective_coordination_number": 3.63, "oxygen_bond_angstrom": 1.985, "share_of_its_oxygens_on_Si": 0.25, "share_of_its_oxygens_on_Hf": 0.5}, "Sn": {"effective_coordination_number": 4.67, "oxygen_bond_angstrom": 2.011, "share_of_its_oxygens_on_Si": 0.38, "share_of_its_oxygens_on_Hf": 0.54}}, "Si_O_Si_bridges": 41, "oxygens_on_one_Si": 14, "O_O_bonds": 0}, "structure_from_the_learned_potentials": {"cell_angstrom": [10.5, 10.5, 29.0], "elements": "Si Si Si O Si O Si O O O O Si Si Si Si O O Si O Si Si O O Si O Si O O Si O O Si O Si O Si Si O Si Si Si O O O O O O O O Si O O O O Si O O O O O O O O O O O O O O O O O O Hf Hf O O O O O O O O O Hf O O O O O O O O Hf O O O Hf O Hf O O Hf O Hf Hf Hf O O O Hf O O Hf Hf O O Hf O O Hf Hf O O O Hf Hf O O Hf Hf O Hf O O O O Hf Hf O O Hf O O Mg Sn O O Mg O O O O Sn O O O O O O O O Sn Sn Sn Sn", "tags": "1011110001110111010111011010011010000100011100000101010010010000010101112111121121112221222121112212112211222222221122221121211112112121121212211111111111111111111111", "positions_angstrom": [[4.462, 6.292, 10.421], [4.583, 10.281, 6.165], [5.686, 5.81, 12.893], [0.939, 10.3, 10.92], [6.06, 2.897, 12.69], [8.226, 3.951, 10.169], [7.96, 3.932, 8.551], [3.571, 0.845, 5.407], [2.392, 4.998, 7.669], [1.495, 1.946, 12.055], [5.706, 6.996, 9.655], [8.317, 5.238, 11.17], [2.43, 1.911, 5.924], [2.21, 0.659, 11.347], [4.695, 3.203, 10.392], [3.021, 0.861, 9.948], [4.439, 0.126, 7.768], [2.26, 3.345, 12.447], [9.932, 1.533, 7.423], [9.239, 5.671, 13.964], [9.833, 10.123, 10.867], [6.589, 9.131, 12.731], [4.771, 2.489, 8.946], [5.551, 3.273, 16.902], [4.706, 4.751, 10.079], [3.667, 1.329, 8.569], [3.063, 6.691, 9.781], [2.744, 3.464, 5.496], [8.448, 7.494, 6.722], [4.699, 9.95, 14.895], [3.278, 10.365, 12.32], [3.612, 7.319, 6.452], [2.285, 3.363, 14.126], [7.721, 10.218, 5.983], [0.664, 5.128, 5.803], [2.115, 6.365, 8.5], [6.062, 6.389, 8.19], [1.796, 4.766, 11.951], [2.249, 4.91, 6.044], [8.604, 1.15, 8.277], [9.87, 1.815, 5.819], [4.491, 6.528, 12.027], [9.793, 8.581, 10.396], [8.687, 6.379, 10.108], [9.361, 3.34, 5.482], [0.924, 1.578, 5.355], [7.606, 2.42, 8.092], [9.434, 7.773, 8.0], [8.337, 8.736, 5.681], [9.823, 7.294, 9.458], [4.711, 6.505, 7.33], [6.023, 2.638, 11.101], [7.852, 10.403, 7.596], [7.648, 2.88, 12.924], [9.651, 4.77, 6.226], [9.295, 4.494, 7.798], [0.676, 6.443, 9.237], [6.132, 10.405, 5.638], [3.072, 6.178, 5.396], [0.319, 5.47, 14.483], [4.128, 8.732, 5.866], [7.008, 7.414, 7.416], [8.808, 6.131, 5.891], [6.715, 4.896, 8.18], [2.352, 7.602, 7.462], [4.486, 2.1, 16.56], [8.712, 0.802, 5.24], [8.464, 4.596, 14.936], [2.51, 1.845, 7.551], [9.094, 0.637, 9.774], [6.943, 5.706, 11.893], [9.363, 5.143, 12.403], [8.711, 1.697, 23.687], [0.968, 7.086, 19.642], [8.498, 0.129, 19.536], [2.623, 3.961, 18.794], [3.988, 7.799, 16.443], [8.681, 3.448, 21.732], [2.133, 1.456, 19.114], [6.863, 2.561, 16.268], [1.026, 8.683, 23.76], [10.175, 7.255, 18.053], [1.311, 2.281, 16.924], [7.799, 8.629, 19.214], [4.836, 5.185, 22.216], [8.715, 8.689, 23.696], [8.678, 10.436, 21.74], [8.74, 7.214, 13.946], [5.955, 3.438, 21.92], [3.465, 1.69, 23.698], [8.684, 6.947, 21.731], [7.23, 1.548, 20.003], [0.711, 6.941, 21.931], [0.837, 3.154, 18.815], [5.731, 3.421, 18.523], [0.162, 5.18, 19.876], [3.467, 8.68, 23.687], [7.425, 6.938, 23.313], [10.183, 1.434, 20.053], [10.091, 5.193, 22.218], [10.015, 2.107, 15.11], [2.158, 7.85, 13.825], [7.42, 3.443, 23.313], [3.432, 6.919, 21.739], [6.596, 7.165, 19.872], [1.11, 10.249, 19.574], [10.091, 8.688, 22.229], [3.426, 10.442, 21.742], [3.426, 3.429, 21.733], [3.465, 5.176, 23.693], [10.092, 1.691, 22.225], [1.024, 1.691, 23.755], [1.022, 5.191, 23.75], [7.423, 10.44, 23.321], [3.791, 8.496, 18.573], [5.212, 5.329, 20.196], [0.703, 3.441, 21.934], [2.176, 10.436, 23.33], [6.276, 8.686, 23.744], [0.704, 10.438, 21.947], [7.334, 3.48, 19.84], [4.126, 5.154, 18.58], [6.27, 5.189, 23.742], [2.196, 9.66, 17.9], [8.712, 5.197, 23.683], [5.929, 6.923, 16.191], [2.93, 0.975, 17.268], [8.931, 3.451, 18.609], [7.765, 5.543, 19.505], [2.175, 6.932, 23.323], [6.154, 0.254, 16.344], [2.26, 8.643, 20.072], [4.834, 1.69, 22.222], [5.072, 8.567, 20.14], [6.272, 1.696, 23.746], [7.498, 0.535, 14.73], [5.819, 6.594, 14.277], [4.843, 8.684, 22.22], [8.678, 8.644, 17.214], [5.95, 10.44, 21.936], [4.649, 10.246, 17.684], [2.175, 3.437, 23.321], [5.957, 6.935, 21.922], [2.039, 0.123, 15.586], [0.106, 0.422, 16.086], [9.207, 5.44, 18.044], [10.075, 10.21, 18.071], [5.354, 4.259, 13.246], [1.64, 6.201, 13.137], [3.623, 2.957, 11.579], [7.655, 0.109, 17.635], [9.233, 10.222, 12.368], [0.321, 4.527, 17.183], [2.965, 8.92, 15.127], [7.898, 6.616, 16.958], [6.824, 8.749, 16.118], [5.319, 1.739, 13.518], [9.495, 9.366, 15.5], [5.408, 6.958, 18.232], [10.24, 8.775, 20.197], [2.729, 6.642, 18.648], [5.065, 4.816, 16.61], [8.308, 9.245, 13.824], [0.791, 3.659, 15.402], [8.157, 2.548, 14.742], [5.121, 10.373, 13.008]]}, "structure_after_r2SCAN": {"cell_angstrom": [10.5, 10.5, 29.0], "elements": "Si Si Si O Si O Si O O O O Si Si Si Si O O Si O Si Si O O Si O Si O O Si O O Si O Si O Si Si O Si Si Si O O O O O O O O Si O O O O Si O O O O O O O O O O O O O O O O O O Hf Hf O O O O O O O O O Hf O O O O O O O O Hf O O O Hf O Hf O O Hf O Hf Hf Hf O O O Hf O O Hf Hf O O Hf O O Hf Hf O O O Hf Hf O O Hf Hf O Hf O O O O Hf Hf O O Hf O O Mg Sn O O Mg O O O O Sn O O O O O O O O Sn Sn Sn Sn", "tags": "1011110001110111010111011010011010000100011100000101010010010000010101112111121121112221222121112212112211222222221122221121211112112121121212211111111111111111111111", "positions_angstrom": [[4.469, 6.265, 10.423], [4.583, 10.281, 6.165], [5.788, 5.744, 12.867], [1.011, 10.281, 10.922], [6.24, 2.85, 12.618], [8.298, 3.949, 10.15], [7.96, 3.932, 8.551], [3.571, 0.845, 5.407], [2.392, 4.998, 7.669], [1.655, 1.856, 12.159], [5.706, 6.986, 9.661], [8.408, 5.232, 11.139], [2.43, 1.911, 5.924], [2.313, 0.587, 11.364], [4.781, 3.187, 10.385], [3.06, 0.842, 9.95], [4.439, 0.126, 7.768], [2.432, 3.267, 12.461], [9.932, 1.533, 7.423], [9.419, 5.631, 13.909], [9.903, 10.129, 10.841], [6.749, 9.052, 12.719], [4.771, 2.489, 8.946], [5.844, 3.218, 16.837], [4.706, 4.73, 10.073], [3.667, 1.329, 8.569], [3.066, 6.676, 9.797], [2.744, 3.464, 5.496], [8.448, 7.494, 6.722], [4.914, 9.914, 14.844], [3.428, 10.259, 12.267], [3.612, 7.319, 6.452], [2.53, 3.357, 14.133], [7.721, 10.218, 5.983], [0.664, 5.128, 5.803], [2.115, 6.365, 8.5], [6.062, 6.389, 8.19], [1.931, 4.659, 11.927], [2.249, 4.91, 6.044], [8.604, 1.15, 8.277], [9.87, 1.815, 5.819], [4.55, 6.447, 12.041], [9.851, 8.586, 10.389], [8.702, 6.401, 10.092], [9.361, 3.34, 5.482], [0.924, 1.578, 5.355], [7.606, 2.42, 8.092], [9.434, 7.773, 8.0], [8.337, 8.736, 5.681], [9.844, 7.305, 9.449], [4.711, 6.505, 7.33], [6.161, 2.668, 11.022], [7.852, 10.403, 7.596], [7.835, 2.84, 12.825], [9.651, 4.77, 6.226], [9.295, 4.494, 7.798], [0.682, 6.434, 9.235], [6.132, 10.405, 5.638], [3.072, 6.178, 5.396], [0.5, 5.41, 14.412], [4.128, 8.732, 5.866], [7.008, 7.414, 7.416], [8.808, 6.131, 5.891], [6.715, 4.896, 8.18], [2.352, 7.602, 7.462], [4.787, 2.032, 16.511], [8.712, 0.802, 5.24], [8.643, 4.541, 14.859], [2.51, 1.845, 7.551], [9.134, 0.637, 9.766], [7.034, 5.672, 11.864], [9.496, 5.153, 12.335], [9.064, 1.654, 23.61], [1.291, 7.039, 19.57], [8.81, 0.081, 19.456], [2.92, 3.919, 18.725], [4.277, 7.744, 16.392], [9.033, 3.404, 21.655], [2.444, 1.404, 19.016], [7.156, 2.511, 16.205], [1.379, 8.64, 23.683], [10.49, 7.206, 17.976], [1.555, 2.225, 16.855], [8.127, 8.575, 19.152], [5.188, 5.142, 22.14], [9.067, 8.646, 23.619], [9.031, 10.393, 21.663], [8.912, 7.171, 13.953], [6.308, 3.395, 21.843], [3.818, 1.646, 23.622], [9.036, 6.904, 21.654], [7.572, 1.524, 19.946], [1.063, 6.898, 21.854], [1.133, 3.098, 18.752], [6.046, 3.361, 18.454], [0.481, 5.144, 19.825], [3.819, 8.637, 23.61], [7.777, 6.895, 23.236], [10.515, 1.383, 19.975], [10.444, 5.15, 22.141], [10.243, 2.092, 15.033], [2.376, 7.755, 13.839], [7.772, 3.4, 23.236], [3.784, 6.876, 21.662], [6.91, 7.118, 19.788], [1.426, 10.201, 19.492], [10.444, 8.645, 22.153], [3.778, 10.399, 21.665], [3.779, 3.386, 21.656], [3.817, 5.133, 23.616], [10.444, 1.648, 22.148], [1.377, 1.648, 23.678], [1.374, 5.148, 23.674], [7.775, 10.397, 23.244], [4.102, 8.447, 18.516], [5.551, 5.26, 20.118], [1.056, 3.398, 21.857], [2.528, 10.393, 23.253], [6.628, 8.643, 23.667], [1.057, 10.395, 21.87], [7.628, 3.448, 19.791], [4.433, 5.095, 18.511], [6.623, 5.146, 23.665], [2.488, 9.596, 17.824], [9.064, 5.154, 23.606], [6.213, 6.888, 16.126], [3.199, 0.921, 17.166], [9.25, 3.411, 18.557], [8.095, 5.499, 19.459], [2.527, 6.889, 23.246], [6.42, 0.218, 16.296], [2.593, 8.606, 20.007], [5.187, 1.647, 22.146], [5.411, 8.528, 20.065], [6.625, 1.652, 23.669], [7.736, 0.493, 14.671], [5.966, 6.543, 14.235], [5.195, 8.641, 22.143], [8.98, 8.592, 17.138], [6.303, 10.396, 21.859], [4.925, 10.186, 17.616], [2.528, 3.394, 23.244], [6.309, 6.892, 21.845], [2.28, 0.059, 15.52], [0.354, 0.396, 16.0], [9.517, 5.399, 17.996], [10.356, 10.162, 17.99], [5.521, 4.184, 13.233], [1.858, 6.129, 13.086], [3.779, 2.862, 11.604], [7.916, 0.048, 17.58], [9.333, 10.232, 12.354], [0.627, 4.501, 17.132], [3.209, 8.848, 15.104], [8.187, 6.574, 16.923], [7.114, 8.705, 16.016], [5.546, 1.65, 13.428], [9.75, 9.338, 15.425], [5.708, 6.902, 18.165], [10.576, 8.729, 20.116], [3.043, 6.592, 18.588], [5.345, 4.755, 16.551], [8.478, 9.198, 13.801], [1.011, 3.627, 15.358], [8.384, 2.492, 14.624], [5.282, 10.297, 12.932]]}, "run_times": ["melt and quench of 2 cells with the learned potential PET-MAD, 64 runs (166 atoms): 2,126 to 6,181 s each on 4 vCPUs (AMD EPYC, Intel Xeon).", "r²SCAN relaxation, 127 runs (166 atoms): 137 to 1,280 s each on 16 vCPUs (AMD EPYC, Intel Xeon).", "HSE06 single point, 4 runs (166 atoms): 487 to 764 s each on 16 vCPUs (AMD EPYC, Intel Xeon)."]}